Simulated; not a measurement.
{"formula": "Ba8IrAu2", "space_group": "C2/m", "property": "plasma frequency and Fermi velocity", "method": {"name": "r²SCAN", "program": "The DFT code and BoltzTraP2 26.3.1", "known_error": "In our tests on 28 metals, its plasma frequencies missed the measured ones by 13% in the median and were mostly too high, most of all in the magnets Fe and FeSn, at 1.7 and 2.6 times the measured."}, "notes": ["BoltzTraP2 interpolated the bands from 2112 irreducible k-points. The sums over the Fermi surface are at 300 K, without spin–orbit coupling. The plasma frequency is Drude's, unscreened. All electrons are taken to have one mean free path λ, which isn't calculated. Correlations that make electrons heavier are left out."], "caution": "The crystal's structure or ground state is in some doubt; see the notes after the results.", "structure": {"cell": {"a": 15.807, "b": 9.345, "c": 7.89, "beta": 109}, "sites": [["Ba", "4i", 0.121, 0, 0.7692], ["Ba", "4i", 0.3751, 0, 0.2609], ["Ba", "8j", 0.1213, 0.2278, 0.2467], ["Ir", "2a", 0, 0, 0], ["Au", "4i", 0.258, 0, 0.5247]], "relaxed_in": "r²SCAN", "starting_structure": "a calculated one from the Alexandria database"}, "values": {"plasma_frequency_eV": 1.93, "rms_fermi_velocity_1e5_m_per_s": 3.38, "resistivity_times_mean_free_path_1e-16_ohm_m2": 48.2, "lowest_plasma_frequency_eV": 1.78, "highest_plasma_frequency_eV": 2.13, "resistivity_times_mean_free_path_along_best_axis_1e-16_ohm_m2": 38.6, "resistivity_times_mean_free_path_along_worst_axis_1e-16_ohm_m2": 57.9}, "ground_state": {"method": "r²SCAN", "program": "dft", "energy_above_hull_meV_per_atom": 18, "magnetic_order": "none"}, "notes_on_the_results": {"notes": ["The plasma frequency is 2.13 eV at 4° from [10−1], 1.85 along b and 1.78 at 26° from the normal to the ab plane, with a root mean square of 1.93. On their own k-mesh, these sums have 0.62 states per eV and atom at the Fermi level.", "The resistivity times λ is 38.6 × 10⁻¹⁶ Ω m² along [10−1], 52.2 along b and 57.9 at 23° from the normal to the ab plane, with a harmonic mean of 48.2.", "The remaining notes are on the crystal's structure and ground state.", "Started from a learned potential's guess instead, DFT relaxes the crystal into another form, with space group C2/m and 47.92 Å³ per atom, which is 4 meV per atom lower."]}, "run_times": {"this_property": ["r²SCAN single point with band energies, 10 runs (11 atoms, 105 k-points): from 17 s (bands at 42 k-points) to 91 s (bands at 1,056 k-points) on 16 vCPUs (AMD EPYC), summing to 8.4 min.", "BoltzTraP2, band interpolation and Boltzmann transport, 5 runs (11 atoms): from 2 s (7 bands, 42 irreducible k-points) to 23 s (8 bands, 2,112 irreducible k-points) on 4 vCPUs (AMD EPYC), summing to 34 s.", "Together these used 2.3 vCPU-hours."]}}